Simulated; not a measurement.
{"material": "Pm-3m AuZn(100) on P4/mmm TiAlN₂(001) [rock salt (100)]", "family": "joints between two conductors", "design": {"substrate": "TiAlN2", "film": "AuZn", "fit": 1}, "method": "One abrupt interface between two stoichiometric slabs in vacuum, at 0 K, with the film strained to the substrate. Indices are on the axes of each space group's standard setting. Each crystal was relaxed beforehand in r²SCAN+rVV10 in VASP. The learned potential PET-MAD ranked its faces and endings, and with D3 chose the arrangement, and but for magnetic metals and some other magnets set the film's thinning and inner displacements and each slab's far face, which DFT holds as they are. r²SCAN+rVV10 in our DFT code (PAW, 480 eV, dipole correction) relaxed up to 6 Å on each side of the interface, and the same atoms of each slab alone, for up to three pairs of endings. The values are those of the pair with the highest work of separation less the cost of its two cuts, which is the potential's less what the bare slabs gain in DFT.", "check_against_measurements": {"summary": "The works were compared with published values for 30 pairs. The 6 pairs of solid elements, whose values rest on estimated surface energies, were 0.27 J/m² off (root mean square), but the 24 of a metal on a carbide, nitride or boride, mostly measured as liquid drops and then raised by 28% (the median by which the solid metals' calculated surface energies exceed their liquids' measured surface tensions), were 1.3 J/m² too high on average, and their differences hardly beat predicting none (1.15 against 1.26 J/m²). The work functions of 41 faces, nearly all of elements, were 0.31 eV off, and 0.11 eV too low on average. Works between other compounds, and the distance, are unchecked. About a fifth of the library was added after this comparison: most of its magnets, ordered alloys and semimetals, every crystal of over 24 atoms, and those with Pr, Nd or a noble gas.", "properties": {"work of separation": {"bar": "missed, with an error in a change of 1.18 J/m², against a bar of 0.45 and 1.44 for predicting no change", "least_change_taken_as_resolved": "1.45 J/m²"}, "contact potential": {"bar": "missed, with an error in a change of 0.41 eV, against a bar of 0.30 and 0.82 for predicting no change", "least_change_taken_as_resolved": "0.45 eV"}}}, "warnings": ["Under this face, TiAlN₂'s ordered cell has planes with unlike shares of Al and Ti, where a random alloy's are alike. So its bare levels and the values belong to this ordering and ending, and needn't be the alloy's.", "TiAlN₂ is a small ordered cell, which stands for a crystal whose mixed atoms are usually disordered.", "Nothing tests how far the two crystals would react in time, or whether this interface could be grown. Other faces, endings or oxygen contents can give very different values."], "substrate": {"formula": "TiAlN2", "space_group": "P4/mmm", "lattice_lengths_A": [2.923, 2.923, 4.207], "face": "(001)", "cells_in_the_ending": 1, "outer_planes_before_relaxing": "TiN, AlN at 2.1 Å", "on_the_relaxed_bare_face": "each element's outermost atom lies at a depth of 0.0 Å for N, 0.0 Å for Ti and 2.1 Å for Al", "bare_work_function_eV": 1.64}, "film": {"formula": "AuZn", "space_group": "Pm-3m", "lattice_lengths_A": [3.14, 3.14, 3.14], "face": "(100)", "cells_in_the_ending": 1, "outer_planes_before_relaxing": "Au, Zn at 1.6 Å", "on_the_relaxed_bare_face": "each element's outermost atom lies at a depth of 0.0 Å for Au and 1.4 Å for Zn", "note": "The lattice lengths are the unstrained crystal's, and the bare levels the strained film's.", "bare_work_function_eV": 4.88}, "fit": "8 cells of AuZn(100) on 9 of TiAlN₂(001), with [01-1] along [100], in 76.9 Å² and 172 atoms; the film is strained by −1.2% and −1.2% in the plane and +2.5% along its normal", "values": {"work_of_separation_J_per_m2": 2.01, "shortest_distance_across_A": 2.7, "contact_potential_eV": 3.24}, "standard_errors": {}, "definitions": {"work_of_separation_J_per_m2": "The energy to part the interface into two relaxed slabs, with the film still strained.", "shortest_distance_across_A": "The shortest distance between an atom of the substrate and one of the film.", "contact_potential_eV": "The film's work function less the substrate's, on the bare faces that join."}, "search": ["the learned potential PET-MAD, with D3's dispersion, relaxed 32 placings of 4 pairs of endings, and has a work of separation of 1.97 J/m² for this one", "TiAlN₂ ends, before relaxing and in one cell of its face, in TiN, AlN at 2.1 Å", "AuZn ends, before relaxing and in one cell of its face, in Au, Zn at 1.6 Å", "TiAlN₂'s indices are on its ordered cell's axes, and its (001) is the (100) face of its parent rock salt"], "other_endings": ["in the same DFT with AuZn ending in Zn, Au at 1.6 Å, which ranks 0.18 J/m² behind: contact potential +2.49 eV and work of separation 1.74 J/m², with a bare work function of 4.14 eV for AuZn and Zn–Ti nearest across (its joined cell's furthest atom, of Au, moved 0.64 Å)", "in the same DFT with TiAlN₂ ending in AlN, TiN at 2.1 Å, which ranks 0.56 J/m² behind: contact potential +2.32 eV and work of separation 1.45 J/m², with a bare work function of 2.57 eV for TiAlN₂ and Au–Al nearest across (its joined cell's furthest atom, of Al, moved 0.35 Å)"], "bonding": "shortest distance across 2.70 Å (Au–Ti, the film's atom first); contacts within 1.17 times their covalent radii and 0.7 Å of both atoms' shortest: Au–Ti 20.8 per nm² at 2.70–3.05 Å", "structure": {"cell_A": [[8.77, 0.0, 0.0], [0.0, 8.77, 0.0], [0.0, 0.0, 38.4]], "symbols": "Al N Ti N Al N Ti N Al N Ti N Al N Ti N Al N Ti N Al N Ti N Al N Ti N Al N Ti N Al N Ti N Al N Ti N Al N Ti N Al N Ti N Al N Ti N Al N Ti N Al N Ti N Al N Ti N Al N Ti N Al N Ti N Al N Ti N Al N Ti N Al N Ti N Al N Ti N Al N Ti N Al N Ti N Al N Ti N Al N Ti N Al N Ti N Zn Au Zn Au Zn Au Zn Au Zn Au Zn Au Zn Au Zn Au Zn Au Zn Au Zn Au Zn Au Zn Au Zn Au Zn Au Zn Au Zn Au Zn Au Zn Au Zn Au Zn Au Zn Au Zn Au Zn Au Zn Au Zn Au Zn Au Zn Au Zn Au Zn Au Zn Au Zn Au", "substrate_atoms": 108, "positions_from_the_learned_potential_A": [[8.77, 0.0, 7.25], [1.46, 1.46, 7.17], [1.46, 1.46, 9.32], [8.77, 8.77, 9.33], [0.0, 0.0, 11.41], [1.46, 1.46, 11.41], [1.46, 1.46, 13.5], [0.0, 8.77, 13.47], [0.02, 0.01, 15.59], [1.46, 1.46, 15.56], [1.46, 1.46, 17.89], [8.77, 8.76, 17.53], [8.77, 2.93, 7.25], [1.46, 4.39, 7.17], [1.46, 4.38, 9.32], [8.77, 2.92, 9.33], [0.0, 2.92, 11.41], [1.46, 4.39, 11.41], [1.46, 4.38, 13.5], [0.0, 2.92, 13.47], [0.02, 2.91, 15.59], [1.46, 4.38, 15.55], [1.46, 4.38, 17.67], [8.77, 2.93, 17.52], [8.77, 5.85, 7.25], [1.46, 7.31, 7.17], [1.46, 7.31, 9.32], [8.77, 5.85, 9.33], [0.0, 5.85, 11.41], [1.46, 7.31, 11.41], [1.46, 7.31, 13.5], [0.0, 5.85, 13.47], [8.77, 5.85, 15.58], [1.46, 7.31, 15.55], [1.46, 7.31, 17.66], [0.01, 5.85, 17.53], [2.92, 0.0, 7.25], [4.38, 1.46, 7.17], [4.38, 1.46, 9.32], [2.92, 8.77, 9.33], [2.92, 0.0, 11.41], [4.39, 1.46, 11.41], [4.38, 1.46, 13.5], [2.92, 8.77, 13.47], [2.91, 0.01, 15.59], [4.38, 1.46, 15.55], [4.39, 1.46, 17.67], [2.93, 8.76, 17.52], [2.92, 2.93, 7.25], [4.38, 4.39, 7.17], [4.38, 4.38, 9.32], [2.92, 2.92, 9.33], [2.92, 2.92, 11.41], [4.39, 4.39, 11.41], [4.38, 4.38, 13.5], [2.92, 2.92, 13.47], [2.91, 2.91, 15.59], [4.39, 4.39, 15.56], [4.4, 4.39, 17.7], [2.93, 2.93, 17.53], [2.92, 5.85, 7.25], [4.38, 7.31, 7.17], [4.38, 7.31, 9.32], [2.92, 5.85, 9.33], [2.92, 5.85, 11.41], [4.39, 7.31, 11.41], [4.39, 7.31, 13.5], [2.92, 5.85, 13.47], [2.93, 5.85, 15.58], [4.39, 7.31, 15.56], [4.39, 7.3, 17.7], [2.91, 5.85, 17.53], [5.85, 0.0, 7.25], [7.3, 1.46, 7.17], [7.31, 1.46, 9.32], [5.85, 8.77, 9.33], [5.85, 0.0, 11.41], [7.31, 1.46, 11.41], [7.31, 1.46, 13.5], [5.85, 8.77, 13.47], [5.85, 8.76, 15.58], [7.31, 1.46, 15.55], [7.31, 1.46, 17.67], [5.85, 0.01, 17.53], [5.85, 2.93, 7.25], [7.3, 4.39, 7.17], [7.31, 4.38, 9.32], [5.85, 2.92, 9.33], [5.85, 2.92, 11.41], [7.31, 4.39, 11.41], [7.31, 4.38, 13.5], [5.85, 2.92, 13.47], [5.85, 2.93, 15.58], [7.31, 4.38, 15.55], [7.3, 4.39, 17.7], [5.85, 2.91, 17.53], [5.85, 5.85, 7.25], [7.3, 7.31, 7.17], [7.31, 7.31, 9.32], [5.85, 5.85, 9.33], [5.85, 5.85, 11.41], [7.31, 7.31, 11.41], [7.31, 7.31, 13.5], [5.85, 5.85, 13.47], [5.85, 5.85, 15.58], [7.31, 7.31, 15.56], [7.3, 7.3, 17.7], [5.85, 5.84, 17.51], [1.48, 1.45, 31.23], [1.48, 3.64, 29.8], [1.48, 1.45, 28.16], [1.48, 3.64, 26.58], [1.49, 1.45, 24.99], [1.48, 3.66, 23.43], [1.49, 1.45, 21.91], [1.48, 3.6, 20.36], [5.87, 1.45, 31.23], [5.87, 3.64, 29.8], [5.87, 1.45, 28.16], [5.87, 3.64, 26.58], [5.87, 1.45, 25.01], [5.87, 3.65, 23.42], [5.87, 1.46, 21.77], [5.86, 3.69, 20.25], [8.06, 8.03, 31.23], [8.06, 1.45, 29.8], [8.06, 8.03, 28.16], [8.06, 1.45, 26.58], [8.06, 8.03, 25.0], [8.04, 1.44, 23.42], [8.04, 8.0, 21.81], [8.1, 1.44, 20.35], [1.48, 5.83, 31.23], [1.48, 8.03, 29.8], [1.48, 5.84, 28.16], [1.48, 8.03, 26.58], [1.48, 5.84, 25.01], [1.48, 8.01, 23.43], [1.47, 5.83, 21.77], [1.48, 8.06, 20.36], [3.67, 8.03, 31.23], [3.67, 1.45, 29.8], [3.68, 8.03, 28.16], [3.68, 1.45, 26.58], [3.67, 8.03, 25.0], [3.7, 1.44, 23.42], [3.69, 8.0, 21.81], [3.64, 1.44, 20.35], [5.87, 5.83, 31.23], [5.87, 8.03, 29.8], [5.87, 5.84, 28.16], [5.87, 8.03, 26.58], [5.87, 5.84, 25.0], [5.87, 8.03, 23.42], [5.85, 5.85, 21.79], [5.86, 8.0, 20.25], [8.06, 3.64, 31.23], [8.06, 5.83, 29.8], [8.06, 3.64, 28.16], [8.06, 5.84, 26.58], [8.06, 3.64, 25.0], [8.05, 5.83, 23.42], [8.04, 3.65, 21.81], [8.01, 5.82, 20.25], [3.67, 3.64, 31.23], [3.67, 5.83, 29.8], [3.68, 3.64, 28.16], [3.68, 5.84, 26.58], [3.68, 3.64, 25.0], [3.67, 5.83, 23.42], [3.7, 3.66, 21.81], [3.69, 5.83, 20.25]], "relaxed_positions_A": [[8.77, 0.0, 7.25], [1.46, 1.46, 7.17], [1.46, 1.46, 9.32], [8.77, 8.77, 9.33], [0.0, 0.0, 11.41], [1.46, 1.46, 11.41], [1.46, 1.46, 13.5], [-0.0, 8.77, 13.48], [0.03, 0.03, 15.66], [1.46, 1.46, 15.53], [1.46, 1.46, 18.28], [8.78, 8.78, 17.59], [8.77, 2.93, 7.25], [1.46, 4.39, 7.17], [1.46, 4.38, 9.32], [8.77, 2.92, 9.33], [0.0, 2.92, 11.41], [1.46, 4.39, 11.41], [1.46, 4.38, 13.52], [-0.0, 2.93, 13.48], [0.03, 2.89, 15.67], [1.46, 4.39, 15.59], [1.46, 4.37, 17.77], [8.78, 2.91, 17.59], [8.77, 5.85, 7.25], [1.46, 7.31, 7.17], [1.46, 7.31, 9.32], [8.77, 5.85, 9.33], [0.0, 5.85, 11.41], [1.46, 7.31, 11.41], [1.46, 7.32, 13.52], [0.0, 5.85, 13.49], [8.77, 5.85, 15.64], [1.46, 7.31, 15.58], [1.46, 7.32, 17.76], [0.02, 5.85, 17.62], [2.92, 0.0, 7.25], [4.38, 1.46, 7.17], [4.38, 1.46, 9.32], [2.92, 8.77, 9.33], [2.92, 0.0, 11.41], [4.39, 1.46, 11.41], [4.38, 1.46, 13.52], [2.93, 8.77, 13.48], [2.89, 0.03, 15.66], [4.39, 1.46, 15.58], [4.37, 1.46, 17.76], [2.91, 8.78, 17.59], [2.92, 2.93, 7.25], [4.38, 4.39, 7.17], [4.38, 4.38, 9.32], [2.92, 2.92, 9.33], [2.92, 2.92, 11.41], [4.39, 4.39, 11.41], [4.39, 4.39, 13.53], [2.93, 2.93, 13.48], [2.89, 2.89, 15.66], [4.39, 4.39, 15.62], [4.4, 4.39, 17.82], [2.91, 2.91, 17.59], [2.92, 5.85, 7.25], [4.38, 7.31, 7.17], [4.38, 7.31, 9.32], [2.92, 5.85, 9.33], [2.92, 5.85, 11.41], [4.39, 7.31, 11.41], [4.39, 7.31, 13.53], [2.92, 5.85, 13.49], [2.93, 5.85, 15.64], [4.39, 7.31, 15.62], [4.4, 7.3, 17.82], [2.9, 5.85, 17.62], [5.85, 0.0, 7.25], [7.3, 1.46, 7.17], [7.31, 1.46, 9.32], [5.85, 8.77, 9.33], [5.85, 0.0, 11.41], [7.31, 1.46, 11.41], [7.32, 1.46, 13.52], [5.85, 8.77, 13.49], [5.85, 8.77, 15.64], [7.31, 1.46, 15.59], [7.32, 1.46, 17.77], [5.85, 0.02, 17.61], [5.85, 2.93, 7.25], [7.3, 4.39, 7.17], [7.31, 4.38, 9.32], [5.85, 2.92, 9.33], [5.85, 2.92, 11.41], [7.31, 4.39, 11.41], [7.31, 4.39, 13.53], [5.85, 2.92, 13.49], [5.85, 2.93, 15.64], [7.31, 4.39, 15.62], [7.3, 4.39, 17.81], [5.85, 2.9, 17.62], [5.85, 5.85, 7.25], [7.3, 7.31, 7.17], [7.31, 7.31, 9.32], [5.85, 5.85, 9.33], [5.85, 5.85, 11.41], [7.31, 7.31, 11.41], [7.31, 7.31, 13.53], [5.85, 5.85, 13.49], [5.85, 5.85, 15.66], [7.31, 7.31, 15.62], [7.3, 7.3, 17.82], [5.85, 5.85, 17.6], [1.47, 1.45, 31.26], [1.47, 3.64, 29.82], [1.48, 1.45, 28.19], [1.48, 3.64, 26.61], [1.48, 1.45, 25.02], [1.48, 3.65, 23.44], [1.48, 1.45, 21.86], [1.48, 3.66, 20.37], [5.86, 1.45, 31.26], [5.86, 3.64, 29.82], [5.86, 1.45, 28.19], [5.86, 3.64, 26.61], [5.86, 1.45, 25.03], [5.86, 3.65, 23.47], [5.86, 1.45, 21.84], [5.86, 3.68, 20.32], [8.05, 8.03, 31.26], [8.05, 1.45, 29.82], [8.05, 8.03, 28.19], [8.06, 1.45, 26.61], [8.06, 8.03, 25.03], [8.05, 1.45, 23.44], [8.04, 8.01, 21.84], [8.04, 1.45, 20.37], [1.47, 5.83, 31.26], [1.47, 8.03, 29.82], [1.48, 5.84, 28.19], [1.48, 8.03, 26.61], [1.48, 5.84, 25.03], [1.48, 8.03, 23.44], [1.47, 5.84, 21.84], [1.48, 8.01, 20.37], [3.67, 8.03, 31.26], [3.67, 1.45, 29.82], [3.67, 8.03, 28.19], [3.67, 1.45, 26.61], [3.66, 8.03, 25.03], [3.67, 1.45, 23.44], [3.68, 8.01, 21.84], [3.69, 1.45, 20.37], [5.86, 5.83, 31.26], [5.86, 8.03, 29.82], [5.86, 5.84, 28.19], [5.86, 8.03, 26.61], [5.86, 5.84, 25.03], [5.86, 8.03, 23.47], [5.86, 5.84, 21.82], [5.86, 8.0, 20.32], [8.05, 3.64, 31.26], [8.05, 5.83, 29.82], [8.05, 3.64, 28.19], [8.06, 5.84, 26.61], [8.06, 3.64, 25.03], [8.05, 5.83, 23.47], [8.04, 3.65, 21.84], [8.02, 5.83, 20.32], [3.67, 3.64, 31.26], [3.67, 5.83, 29.82], [3.67, 3.64, 28.19], [3.67, 5.84, 26.61], [3.66, 3.64, 25.03], [3.67, 5.83, 23.47], [3.68, 3.65, 21.84], [3.7, 5.83, 20.32]], "largest_force_eV_per_A": 0.047}, "run_times": ["structure search with the learned potential PET-MAD and D3 (172 atoms): 288 s on 16 vCPUs (AMD EPYC).", "r²SCAN+rVV10 relaxation of a slab in our DFT code, 7 runs (64 to 172 atoms): 48 to 323 s each on 16 vCPUs (AMD EPYC, Intel Xeon).", "r²SCAN+rVV10 single point of a slab in our DFT code, 7 runs (64 to 172 atoms): 56 to 413 s each on 16 vCPUs (AMD EPYC)."]}